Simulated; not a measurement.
{"formula": "HfCuSn", "space_group": "P6_3mc", "property": "orbital make-up of the electronic states", "method": {"name": "r²SCAN, with Löwdin's projections of the states", "program": "our DFT code", "known_error": "In our tests on 61 crystals, our DFT code and VASP agreed within 0.05 eV on a centre and 1 point on a share nine times in ten, but another choice of orbitals often changes a share by 10 to 60% of itself, and typically moves a centre by 0.1 eV, or by 0.3 for an early metal's d and 0.7 for a metal's p."}, "notes": ["Our DFT code projects the states on free atoms' orbitals, made orthogonal by Löwdin's method, and our own script averages over energy, so counts and shares are approximate.", "A shell's centre is the mean energy of the middle 80% of its filled states, over all its element's atoms, and its marks are the means around their 10% and 90% points. Its count includes its share of the bonds, so a formally empty shell has one too.", "Energies are from the Fermi level, and states are counted down to −12 eV, or −17 for Hf 5d, Sn 5s and Sn 5p. A shell may have gaps between its marks, so its centre is a mean and needn't be a level. Weight in a distant band can pull a mark far out, and the centre too.", "Densities of states are of both spins, and are converged to about 5%, except beside narrow peaks and in dips. Those at the Fermi level are averaged over about 0.1 eV, so beside a steep edge they take in its tail.", "The rest of the states lies in shells that aren't named, such as most elements' outer s, or in no orbital, as between the atoms. Most metals' empty p shells aren't projected on, so their neighbours' counts and shares take in part of that weight.", "These states are calculated without spin–orbit coupling, which would split Hf 5d and Sn 5p."], "structure": {"cell": {"a": 4.446, "c": 6.432}, "sites": [["Hf", "2a", 0, 0, 0], ["Cu", "2b", "1/3", "2/3", 0.1839], ["Sn", "2b", "1/3", "2/3", 0.7555]], "relaxed_in": "r²SCAN", "starting_structure": "a calculated one from the Materials Project"}, "values": {"filled_shells": {"Hf 5d": {"electrons_per_atom": 3.3, "centre_eV": -2.74, "lower_mark_eV": -6.9, "upper_mark_eV": -0.5}, "Cu 3d": {"electrons_per_atom": 9.7, "centre_eV": -4.02, "lower_mark_eV": -4.8, "upper_mark_eV": -2.9}, "Sn 5s": {"electrons_per_atom": 1.3, "centre_eV": -8.86, "lower_mark_eV": -10.3, "upper_mark_eV": -4.6}, "Sn 5p": {"electrons_per_atom": 3.2, "centre_eV": -3.81, "lower_mark_eV": -6.4, "upper_mark_eV": -1.6}}, "states_at_the_fermi_level_per_eV_per_atom": 0.33, "mean_states_per_eV_per_atom_in_ranges_from_the_fermi_level": {"−1.5 to 0 eV": 0.35, "−0.3 to 0 eV": 0.32, "0 to 0.3 eV": 0.32, "0 to 1.5 eV": 0.62}, "shares_at_the_fermi_level_percent": {"Hf 5d": 73, "Cu 3d": 8, "Sn 5p": 8, "Sn 5s": 1, "the rest": 11}, "states_at_the_fermi_level_per_eV_per_atom_of_its_element": {"Hf 5d": 0.71, "Cu 3d": 0.082, "Sn 5s": 0.007, "Sn 5p": 0.076}}, "ground_state": {"method": "r²SCAN", "program": "our DFT code", "energy_above_hull_meV_per_atom": 0, "magnetic_order": "none"}, "notes_on_the_results": {"notes": ["Within 1.5 eV of the Fermi level the density of states, per eV and atom and averaged over about 0.1 eV, is highest (0.97) at +1.05 eV. Within 1.5 eV of the Fermi level it is lowest (0.20) at −1.10 eV."]}, "run_times": {"this_property": ["Our DFT code, r²SCAN single point with density of states (6 atoms, 486 k-points, 2,890-point k-mesh for the density of states): 30 s on 4 vCPUs (AMD EPYC)."]}}